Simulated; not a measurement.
{"material": "amorphous Al₀.₆Si₀.₄O₁.₇ on GaN", "family": "amorphous insulators on GaN and silicon carbide", "design": {"channel": "GaN", "host": "Al", "guest": "Si", "share": 0.4, "nitrogen": 0}, "what": "one periodic stack of amorphous Al₀.₆Si₀.₄O₁.₇ and GaN(0001), with two interfaces", "formula": "Al28Ga120H18N120O89Si19", "method": "Quenched from the melt with the learned potential PET-MAD, and partly relaxed in r²SCAN with the channel's inner planes held. The barriers use this stack's line-up, HSE06 edges for the channel, and dielectric-dependent PBE0 edges for the vibrating glass. The channel is two mirrored halves, whose backs are capped with hydrogen and face each other across a gap.", "check_against_measurements": {"summary": "Barriers for holes were compared with 18 photoemission values from three groups, mostly of simple oxides on GaN. A change of insulator within one group's values was 0.63 eV off, against 1.03 eV for predicting no change, but among the metal oxides alone it was hardly better than predicting no change. Barriers for electrons failed the same check (1.6 eV off, no better than no change), and oxynitrides, the interface's own dipole and the other properties are unchecked.", "properties": {"barrier for holes": {"bar": "missed, with an error in a change of 0.63 eV, where 0.5 was allowed and predicting no change gives 1.03", "least_change_taken_as_resolved": "0.65 eV"}}, "failed": {"barrier for electrons": "an error in a change of 1.63 eV, against a bar of 0.50 and 1.60 for predicting no change"}}, "known_limit": "Against 12 measured cases on GaN and SiC, ten of this method's conduction edges were within about 0.8 eV, as often high as low. MgO's was about 3 eV too low, and that of an oxide of Al and Ti 1.5 eV too high. So a change in the barrier for electrons between insulators was no better than predicting none.", "caveats": ["By our own rule, a cell is partly crystallised if its cations' strongest Bragg peak is over half a perfect crystal's. Glassy ones have 0.15 to 0.4 of it, and some lie between.", "The hybrid's gaps of these glasses can miss those of real films by about 2 eV either way. Silica's is 9.9 eV against a measured 8.9 (Afanas'ev and Stesmans, 2000), and MgO's barriers on GaN are 2.3 eV for holes and 0.1 for electrons, against a measured 1.2 and 2.8 (Supardan and colleagues, 2019)."], "against_photoemission": "This very pair wasn't compared. In the check's Al₂O₃ on GaN, the insulator's conduction edge over the channel's valence edge is 0.13 eV above the median of 3 series of measurements (whose values span 0.8 eV), and the barrier for holes is within 0.1 eV of the median of 2 series of measurements (whose values span 0.8 eV). In the check's Al₀.₆₄Ti₀.₃₆O₁.₆₈ on GaN, the insulator's conduction edge over the channel's valence edge is 1.55 eV above one group's measured value, and the barrier for holes is 0.66 eV above one group's measured value. This design may miss by another amount.", "quench_ps": 13.8, "partly_crystallised": false, "strongest_bragg_peak_of_the_cations": 0.22, "barriers_ev": {"electrons": 2.929, "holes": 2.053}, "r2scan_gap_at_one_k_point_ev": 1.499, "largest_force_left_ev_angstrom": 0.077, "structure_from_learned_potential": {"lattice_angstrom": [[9.567, 5.524, 0.0], [-9.567, 5.524, 0.0], [0.0, 0.0, 47.566]], "sites_fractional": [["Ga", 0.0014, 0.5013, 0.5922], ["Ga", 0.1635, 0.8309, 0.5883], ["Ga", 0.9989, 0.9986, 0.5906], ["Ga", 0.169, 0.3305, 0.591], ["Ga", 0.3333, 0.6654, 0.5856], ["Ga", 0.3295, 0.1623, 0.5893], ["Ga", 0.5029, 0.5035, 0.589], ["Ga", 0.6727, 0.8305, 0.5904], ["Ga", 0.4993, 0.9997, 0.5878], ["Ga", 0.6594, 0.3258, 0.5925], ["Ga", 0.8315, 0.6606, 0.5908], ["Ga", 0.8274, 0.1589, 0.5895], ["N", 0.1652, 0.6645, 0.5751], ["N", 0.3309, 0.9985, 0.5752], ["N", 0.1655, 0.1643, 0.5767], ["N", 0.3317, 0.4958, 0.5754], ["N", 0.5065, 0.8351, 0.5765], ["N", 0.4967, 0.3324, 0.5773], ["N", 0.6679, 0.666, 0.5753], ["N", 0.8339, 0.9962, 0.5752], ["N", 0.665, 0.1659, 0.5758], ["N", 0.8299, 0.4902, 0.5777], ["N", 0.9956, 0.8313, 0.5765], ["N", 1.0, 0.3307, 0.5791], ["Ga", 0.1653, 0.6659, 0.5347], ["Ga", 0.3326, 0.9998, 0.5347], ["Ga", 0.1661, 0.1661, 0.5355], ["Ga", 0.3331, 0.4984, 0.5348], ["Ga", 0.5023, 0.8343, 0.5351], ["Ga", 0.5004, 0.3335, 0.5358], ["Ga", 0.6674, 0.6672, 0.5351], ["Ga", 0.8334, 0.9991, 0.5351], ["Ga", 0.6669, 0.1676, 0.5353], ["Ga", 0.8327, 0.4982, 0.5365], ["Ga", 0.9984, 0.8331, 0.5356], ["Ga", 0.0002, 0.3335, 0.5366], ["N", 0.0, 0.5, 0.5218], ["N", 0.1667, 0.8333, 0.5218], ["N", 0.0, 0.0, 0.5218], ["N", 0.1667, 0.3333, 0.5218], ["N", 0.3333, 0.6667, 0.5218], ["N", 0.3333, 0.1667, 0.5218], ["N", 0.5, 0.5, 0.5218], ["N", 0.6667, 0.8333, 0.5218], ["N", 0.5, 0.0, 0.5218], ["N", 0.6667, 0.3333, 0.5218], ["N", 0.8333, 0.6667, 0.5218], ["N", 0.8333, 0.1667, 0.5218], ["Ga", 0.0, 0.5, 0.4807], ["Ga", 0.1667, 0.8333, 0.4807], ["Ga", 0.0, 0.0, 0.4807], ["Ga", 0.1667, 0.3333, 0.4807], ["Ga", 0.3333, 0.6667, 0.4807], ["Ga", 0.3333, 0.1667, 0.4807], ["Ga", 0.5, 0.5, 0.4807], ["Ga", 0.6667, 0.8333, 0.4807], ["Ga", 0.5, 0.0, 0.4807], ["Ga", 0.6667, 0.3333, 0.4807], ["Ga", 0.8333, 0.6667, 0.4807], ["Ga", 0.8333, 0.1667, 0.4807], ["N", 0.1667, 0.6667, 0.4672], ["N", 0.3333, 1.0, 0.4672], ["N", 0.1667, 0.1667, 0.4672], ["N", 0.3333, 0.5, 0.4672], ["N", 0.5, 0.8333, 0.4672], ["N", 0.5, 0.3333, 0.4672], ["N", 0.6667, 0.6667, 0.4672], ["N", 0.8333, 1.0, 0.4672], ["N", 0.6667, 0.1667, 0.4672], ["N", 0.8333, 0.5, 0.4672], ["N", 0.0, 0.8333, 0.4672], ["N", 1.0, 0.3333, 0.4672], ["Ga", 0.1667, 0.6667, 0.4261], ["Ga", 0.3333, 1.0, 0.4261], ["Ga", 0.1667, 0.1667, 0.4261], ["Ga", 0.3333, 0.5, 0.4261], ["Ga", 0.5, 0.8333, 0.4261], ["Ga", 0.5, 0.3333, 0.4261], ["Ga", 0.6667, 0.6667, 0.4261], ["Ga", 0.8333, 1.0, 0.4261], ["Ga", 0.6667, 0.1667, 0.4261], ["Ga", 0.8333, 0.5, 0.4261], ["Ga", 0.0, 0.8333, 0.4261], ["Ga", 1.0, 0.3333, 0.4261], ["N", 0.0, 0.5, 0.4126], ["N", 0.1667, 0.8333, 0.4126], ["N", 0.0, 0.0, 0.4126], ["N", 0.1667, 0.3333, 0.4126], ["N", 0.3333, 0.6667, 0.4126], ["N", 0.3333, 0.1667, 0.4126], ["N", 0.5, 0.5, 0.4126], ["N", 0.6667, 0.8333, 0.4126], ["N", 0.5, 0.0, 0.4126], ["N", 0.6667, 0.3333, 0.4126], ["N", 0.8333, 0.6667, 0.4126], ["N", 0.8333, 0.1667, 0.4126], ["Ga", 0.0, 0.5, 0.3715], ["Ga", 0.1667, 0.8333, 0.3715], ["Ga", 0.0, 0.0, 0.3715], ["Ga", 0.1667, 0.3333, 0.3715], ["Ga", 0.3333, 0.6667, 0.3715], ["Ga", 0.3333, 0.1667, 0.3715], ["Ga", 0.5, 0.5, 0.3715], ["Ga", 0.6667, 0.8333, 0.3715], ["Ga", 0.5, 0.0, 0.3715], ["Ga", 0.6667, 0.3333, 0.3715], ["Ga", 0.8333, 0.6667, 0.3715], ["Ga", 0.8333, 0.1667, 0.3715], ["N", 0.1667, 0.6667, 0.358], ["N", 0.3333, 1.0, 0.358], ["N", 0.1667, 0.1667, 0.358], ["N", 0.3333, 0.5, 0.358], ["N", 0.5, 0.8333, 0.358], ["N", 0.5, 0.3333, 0.358], ["N", 0.6667, 0.6667, 0.358], ["N", 0.8333, 1.0, 0.358], ["N", 0.6667, 0.1667, 0.358], ["N", 0.8333, 0.5, 0.358], ["N", 0.0, 0.8333, 0.358], ["N", 1.0, 0.3333, 0.358], ["H", 0.3333, 1.0, 0.3366], ["H", 0.1667, 0.1667, 0.3366], ["H", 0.3333, 0.5, 0.3366], ["H", 0.5, 0.8333, 0.3366], ["H", 0.6667, 0.6667, 0.3366], ["H", 0.6667, 0.1667, 0.3366], ["H", 0.8333, 0.5, 0.3366], ["H", 0.0, 0.8333, 0.3366], ["H", 1.0, 0.3333, 0.3366], ["Ga", 0.0017, 0.5033, 0.0009], ["Ga", 0.1742, 0.8367, 0.0001], ["Ga", 0.0091, 0.0033, 0.0013], ["Ga", 0.1679, 0.3446, 0.0034], ["Ga", 0.3482, 0.6721, 0.999], ["Ga", 0.3421, 0.1723, 0.001], ["Ga", 0.4963, 0.4968, 0.0038], ["Ga", 0.6724, 0.839, 0.0024], ["Ga", 0.4984, 0.0035, 0.9974], ["Ga", 0.6713, 0.3446, 0.9995], ["Ga", 0.8448, 0.6756, 0.9986], ["Ga", 0.8377, 0.1698, 0.0023], ["N", 0.1757, 0.6682, 0.0115], ["N", 0.3357, 0.0023, 0.0145], ["N", 0.1719, 0.1753, 0.0127], ["N", 0.3372, 0.5078, 0.016], ["N", 0.5061, 0.84, 0.0134], ["N", 0.5069, 0.3368, 0.0156], ["N", 0.6711, 0.6682, 0.0118], ["N", 0.84, 0.0028, 0.0143], ["N", 0.6683, 0.1721, 0.0111], ["N", 0.8379, 0.508, 0.014], ["N", 0.0077, 0.8377, 0.0142], ["N", 0.9979, 0.337, 0.0158], ["Ga", 0.1683, 0.6669, 0.0539], ["Ga", 0.3338, 0.9999, 0.0546], ["Ga", 0.1678, 0.1676, 0.0545], ["Ga", 0.3338, 0.5018, 0.056], ["Ga", 0.4999, 0.8343, 0.0545], ["Ga", 0.5011, 0.333, 0.0556], ["Ga", 0.6682, 0.6668, 0.0543], ["Ga", 0.8346, 0.0005, 0.0552], ["Ga", 0.6656, 0.1671, 0.0536], ["Ga", 0.8335, 0.5009, 0.0546], ["Ga", 0.001, 0.8333, 0.0548], ["Ga", 0.9994, 0.3341, 0.0558], ["N", 0.0, 0.5, 0.0681], ["N", 0.1667, 0.8333, 0.0681], ["N", 0.0, 0.0, 0.0681], ["N", 0.1667, 0.3333, 0.0681], ["N", 0.3333, 0.6667, 0.0681], ["N", 0.3333, 0.1667, 0.0681], ["N", 0.5, 0.5, 0.0681], ["N", 0.6667, 0.8333, 0.0681], ["N", 0.5, 0.0, 0.0681], ["N", 0.6667, 0.3333, 0.0681], ["N", 0.8333, 0.6667, 0.0681], ["N", 0.8333, 0.1667, 0.0681], ["Ga", 0.0, 0.5, 0.1092], ["Ga", 0.1667, 0.8333, 0.1092], ["Ga", 0.0, 0.0, 0.1092], ["Ga", 0.1667, 0.3333, 0.1092], ["Ga", 0.3333, 0.6667, 0.1092], ["Ga", 0.3333, 0.1667, 0.1092], ["Ga", 0.5, 0.5, 0.1092], ["Ga", 0.6667, 0.8333, 0.1092], ["Ga", 0.5, 0.0, 0.1092], ["Ga", 0.6667, 0.3333, 0.1092], ["Ga", 0.8333, 0.6667, 0.1092], ["Ga", 0.8333, 0.1667, 0.1092], ["N", 0.1667, 0.6667, 0.1227], ["N", 0.3333, 1.0, 0.1227], ["N", 0.1667, 0.1667, 0.1227], ["N", 0.3333, 0.5, 0.1227], ["N", 0.5, 0.8333, 0.1227], ["N", 0.5, 0.3333, 0.1227], ["N", 0.6667, 0.6667, 0.1227], ["N", 0.8333, 1.0, 0.1227], ["N", 0.6667, 0.1667, 0.1227], ["N", 0.8333, 0.5, 0.1227], ["N", 0.0, 0.8333, 0.1227], ["N", 1.0, 0.3333, 0.1227], ["Ga", 0.1667, 0.6667, 0.1638], ["Ga", 0.3333, 1.0, 0.1638], ["Ga", 0.1667, 0.1667, 0.1638], ["Ga", 0.3333, 0.5, 0.1638], ["Ga", 0.5, 0.8333, 0.1638], ["Ga", 0.5, 0.3333, 0.1638], ["Ga", 0.6667, 0.6667, 0.1638], ["Ga", 0.8333, 1.0, 0.1638], ["Ga", 0.6667, 0.1667, 0.1638], ["Ga", 0.8333, 0.5, 0.1638], ["Ga", 0.0, 0.8333, 0.1638], ["Ga", 1.0, 0.3333, 0.1638], ["N", 0.0, 0.5, 0.1773], ["N", 0.1667, 0.8333, 0.1773], ["N", 0.0, 0.0, 0.1773], ["N", 0.1667, 0.3333, 0.1773], ["N", 0.3333, 0.6667, 0.1773], ["N", 0.3333, 0.1667, 0.1773], ["N", 0.5, 0.5, 0.1773], ["N", 0.6667, 0.8333, 0.1773], ["N", 0.5, 0.0, 0.1773], ["N", 0.6667, 0.3333, 0.1773], ["N", 0.8333, 0.6667, 0.1773], ["N", 0.8333, 0.1667, 0.1773], ["Ga", 0.0, 0.5, 0.2184], ["Ga", 0.1667, 0.8333, 0.2184], ["Ga", 0.0, 0.0, 0.2184], ["Ga", 0.1667, 0.3333, 0.2184], ["Ga", 0.3333, 0.6667, 0.2184], ["Ga", 0.3333, 0.1667, 0.2184], ["Ga", 0.5, 0.5, 0.2184], ["Ga", 0.6667, 0.8333, 0.2184], ["Ga", 0.5, 0.0, 0.2184], ["Ga", 0.6667, 0.3333, 0.2184], ["Ga", 0.8333, 0.6667, 0.2184], ["Ga", 0.8333, 0.1667, 0.2184], ["N", 0.1667, 0.6667, 0.2319], ["N", 0.3333, 1.0, 0.2319], ["N", 0.1667, 0.1667, 0.2319], ["N", 0.3333, 0.5, 0.2319], ["N", 0.5, 0.8333, 0.2319], ["N", 0.5, 0.3333, 0.2319], ["N", 0.6667, 0.6667, 0.2319], ["N", 0.8333, 1.0, 0.2319], ["N", 0.6667, 0.1667, 0.2319], ["N", 0.8333, 0.5, 0.2319], ["N", 0.0, 0.8333, 0.2319], ["N", 1.0, 0.3333, 0.2319], ["H", 0.3333, 1.0, 0.2533], ["H", 0.1667, 0.1667, 0.2533], ["H", 0.3333, 0.5, 0.2533], ["H", 0.5, 0.8333, 0.2533], ["H", 0.6667, 0.6667, 0.2533], ["H", 0.6667, 0.1667, 0.2533], ["H", 0.8333, 0.5, 0.2533], ["H", 0.0, 0.8333, 0.2533], ["H", 1.0, 0.3333, 0.2533], ["Si", 0.3611, 0.6046, 0.8398], ["Si", 0.5423, 0.3709, 0.7891], ["Al", 0.3287, 0.933, 0.9392], ["O", 0.2359, 0.446, 0.837], ["Al", 0.5567, 0.6532, 0.7963], ["O", 0.4203, 0.3285, 0.6649], ["O", 0.4124, 0.4042, 0.7151], ["O", 0.4317, 0.6875, 0.8123], ["O", 0.3894, 0.7984, 0.7132], ["O", 0.0173, 0.3581, 0.9146], ["O", 0.2295, 0.0117, 0.9249], ["O", 0.8483, 0.0334, 0.6729], ["O", 0.9719, 0.4804, 0.7536], ["Al", 0.8645, 0.0147, 0.9486], ["Al", 0.3989, 0.8207, 0.6445], ["Al", 0.4877, 0.3135, 0.8822], ["Si", 0.7995, 0.5266, 0.8765], ["O", 0.9328, 0.8829, 0.8116], ["O", 0.4441, 0.0839, 0.6743], ["O", 0.6091, 0.3711, 0.8223], ["Si", 0.2295, 0.2975, 0.8458], ["O", 0.2253, 0.1543, 0.736], ["Si", 0.2947, 0.8622, 0.7261], ["O", 0.3401, 0.8396, 0.91], ["Si", 0.5785, 0.7296, 0.9433], ["O", 0.6188, 0.6101, 0.9388], ["O", 0.6424, 0.1605, 0.8369], ["O", 0.7748, 0.0917, 0.625], ["Al", 0.7976, 0.3916, 0.7687], ["O", 0.3129, 0.5066, 0.9116], ["O", 0.3841, 0.1793, 0.9646], ["O", 0.1594, 0.4281, 0.969], ["O", 0.5269, 0.1853, 0.8828], ["O", 0.8272, 0.3567, 0.8029], ["Al", 0.8473, 0.5301, 0.945], ["Al", 0.1089, 0.0101, 0.8201], ["Si", 0.8334, 0.9999, 0.6398], ["O", 0.9086, 0.2268, 0.7201], ["O", 0.6737, 0.653, 0.8229], ["O", 0.7991, 0.6231, 0.6273], ["O", 0.6329, 0.019, 0.8823], ["O", 0.4468, 0.3245, 0.917], ["Al", 0.9941, 0.3449, 0.9495], ["O", 0.6967, 0.8634, 0.962], ["O", 0.635, 0.5695, 0.6793], ["O", 0.9886, 0.8209, 0.9079], ["O", 0.5907, 0.2533, 0.628], ["O", 0.6801, 0.4138, 0.9617], ["Al", 0.2541, 0.2336, 0.652], ["O", 0.0312, 0.5353, 0.63], ["O", 0.1919, 0.8687, 0.7033], ["O", 0.6365, 0.7536, 0.7689], ["O", 0.4723, 0.4648, 0.8003], ["Al", 0.2684, 0.6365, 0.6912], ["Si", 0.0871, 0.6824, 0.646], ["O", 0.2284, 0.3494, 0.6294], ["O", 0.3547, 0.67, 0.6238], ["O", 0.8315, 0.5193, 0.9089], ["O", 0.4772, 0.5909, 0.86], ["O", 0.5334, 0.8471, 0.6652], ["O", 0.3897, 0.0281, 0.7365], ["O", 0.6776, 0.4516, 0.7703], ["O", 0.1476, 0.2472, 0.8748], ["O", 0.987, 0.6836, 0.6705], ["Si", 0.2497, 0.2904, 0.7189], ["O", 0.3325, 0.6899, 0.8668], ["O", 0.4432, 0.9795, 0.6263], ["O", 0.9409, 0.4601, 0.9628], ["O", 0.7668, 0.8681, 0.8622], ["O", 0.1598, 0.9815, 0.7849], ["Si", 0.3013, 0.819, 0.8774], ["Si", 0.0312, 0.6519, 0.7507], ["Si", 0.7423, 0.8742, 0.7481], ["O", 0.141, 0.8162, 0.6259], ["O", 0.0941, 0.9474, 0.8551], ["Al", 0.5242, 0.1484, 0.7071], ["O", 0.5699, 0.7793, 0.911], ["Si", 0.7312, 0.3247, 0.8292], ["O", 0.1735, 0.3618, 0.7341], ["O", 0.9566, 0.6847, 0.7249], ["O", 0.8538, 0.0154, 0.914], ["O", 0.9947, 0.9779, 0.9619], ["Al", 0.9877, 0.0536, 0.6919], ["O", 0.5885, 0.325, 0.7048], ["O", 0.9922, 0.0409, 0.6286], ["O", 0.3954, 0.9482, 0.857], ["O", 0.1732, 0.8355, 0.9613], ["O", 0.8903, 0.173, 0.9646], ["O", 0.2376, 0.7277, 0.6632], ["O", 0.4283, 0.217, 0.7813], ["Al", 0.6773, 0.6431, 0.6456], ["O", 0.8831, 0.6887, 0.862], ["O", 0.8973, 0.8965, 0.752], ["Al", 0.575, 0.8868, 0.6992], ["Si", 0.5536, 0.0786, 0.8646], ["O", 0.4245, 0.6609, 0.9604], ["Al", 0.3063, 0.4644, 0.9482], ["O", 0.8993, 0.6942, 0.9605], ["Al", 0.3549, 0.5259, 0.6413], ["O", 0.1697, 0.1859, 0.8216], ["Al", 0.2965, 0.0945, 0.7606], ["O", 0.9791, 0.8979, 0.694], ["Al", 0.5519, 0.4906, 0.8393], ["Al", 0.2951, 0.1833, 0.9349], ["O", 0.136, 0.7506, 0.8735], ["Al", 0.1486, 0.3311, 0.9043], ["O", 0.6837, 0.8434, 0.7166], ["Al", 0.4336, 0.6456, 0.8915], ["O", 0.419, 0.4269, 0.9684], ["O", 0.3324, 0.541, 0.6761], ["O", 0.2014, 0.7607, 0.7517], ["O", 0.6299, 0.0643, 0.7106], ["O", 0.1589, 0.2036, 0.6869], ["Al", 0.8176, 0.7898, 0.8388], ["O", 0.1151, 0.5533, 0.709], ["O", 0.8177, 0.4195, 0.8565], ["Si", 0.7571, 0.14, 0.7348], ["O", 0.1987, 0.2707, 0.935], ["Si", 0.0359, 0.8187, 0.8764], ["Si", 0.4553, 0.1247, 0.6418], ["Si", 0.5242, 0.415, 0.6906], ["Al", 0.9759, 0.8486, 0.7773], ["Al", 0.7283, 0.9406, 0.8892], ["O", 0.5139, 0.5512, 0.627], ["O", 0.3111, 0.1304, 0.6299], ["O", 0.6338, 0.4827, 0.8733], ["Al", 0.5461, 0.4294, 0.9454], ["O", 0.4688, 0.9675, 0.9608], ["O", 0.392, 0.3317, 0.854], ["O", 0.7108, 0.2397, 0.7496], ["O", 0.7267, 0.831, 0.6304], ["Si", 0.0236, 0.7827, 0.6975], ["Al", 0.0481, 0.867, 0.9421], ["O", 0.7499, 0.0232, 0.7562], ["O", 0.97, 0.6886, 0.7782], ["Al", 0.043, 0.4003, 0.7273]]}, "structure_after_r2scan": {"lattice_angstrom": [[9.567, 5.524, 0.0], [-9.567, 5.524, 0.0], [0.0, 0.0, 47.566]], "sites_fractional": [["Ga", 0.9998, 0.4998, 0.5914], ["Ga", 0.1617, 0.8297, 0.5885], ["Ga", 0.9973, 0.9979, 0.5906], ["Ga", 0.1684, 0.33, 0.5906], ["Ga", 0.3321, 0.6649, 0.5855], ["Ga", 0.3288, 0.1614, 0.5892], ["Ga", 0.5018, 0.5033, 0.5889], ["Ga", 0.6714, 0.8295, 0.5902], ["Ga", 0.498, 0.9987, 0.5882], ["Ga", 0.658, 0.3249, 0.5925], ["Ga", 0.8299, 0.6597, 0.5906], ["Ga", 0.8263, 0.1581, 0.5894], ["N", 0.1643, 0.6642, 0.5749], ["N", 0.3297, 0.9974, 0.5753], ["N", 0.1645, 0.1633, 0.5767], ["N", 0.331, 0.4957, 0.5753], ["N", 0.5053, 0.8347, 0.5765], ["N", 0.4957, 0.3319, 0.5773], ["N", 0.6667, 0.6654, 0.5751], ["N", 0.8328, 0.9955, 0.5752], ["N", 0.6637, 0.1648, 0.576], ["N", 0.8284, 0.4896, 0.5775], ["N", 0.9946, 0.8309, 0.5765], ["N", 0.9991, 0.3294, 0.5788], ["Ga", 0.1653, 0.6662, 0.5347], ["Ga", 0.3325, 0.9996, 0.5348], ["Ga", 0.166, 0.166, 0.5355], ["Ga", 0.3331, 0.4986, 0.5348], ["Ga", 0.5024, 0.8346, 0.5352], ["Ga", 0.5002, 0.3335, 0.5359], ["Ga", 0.6673, 0.6672, 0.535], ["Ga", 0.8333, 0.999, 0.5351], ["Ga", 0.6667, 0.1674, 0.5354], ["Ga", 0.8323, 0.4981, 0.5364], ["Ga", 0.9983, 0.8331, 0.5357], ["Ga", 0.0001, 0.3333, 0.5365], ["N", 0.0, 0.5, 0.5218], ["N", 0.1667, 0.8333, 0.5218], ["N", 0.0, 0.0, 0.5218], ["N", 0.1667, 0.3333, 0.5218], ["N", 0.3333, 0.6667, 0.5218], ["N", 0.3333, 0.1667, 0.5218], ["N", 0.5, 0.5, 0.5218], ["N", 0.6667, 0.8333, 0.5218], ["N", 0.5, 0.0, 0.5218], ["N", 0.6667, 0.3333, 0.5218], ["N", 0.8333, 0.6667, 0.5218], ["N", 0.8333, 0.1667, 0.5218], ["Ga", 0.0, 0.5, 0.4807], ["Ga", 0.1667, 0.8333, 0.4807], ["Ga", 0.0, 0.0, 0.4807], ["Ga", 0.1667, 0.3333, 0.4807], ["Ga", 0.3333, 0.6667, 0.4807], ["Ga", 0.3333, 0.1667, 0.4807], ["Ga", 0.5, 0.5, 0.4807], ["Ga", 0.6667, 0.8333, 0.4807], ["Ga", 0.5, 0.0, 0.4807], ["Ga", 0.6667, 0.3333, 0.4807], ["Ga", 0.8333, 0.6667, 0.4807], ["Ga", 0.8333, 0.1667, 0.4807], ["N", 0.1667, 0.6667, 0.4672], ["N", 0.3333, 1.0, 0.4672], ["N", 0.1667, 0.1667, 0.4672], ["N", 0.3333, 0.5, 0.4672], ["N", 0.5, 0.8333, 0.4672], ["N", 0.5, 0.3333, 0.4672], ["N", 0.6667, 0.6667, 0.4672], ["N", 0.8333, 1.0, 0.4672], ["N", 0.6667, 0.1667, 0.4672], ["N", 0.8333, 0.5, 0.4672], ["N", 0.0, 0.8333, 0.4672], ["N", 1.0, 0.3333, 0.4672], ["Ga", 0.1667, 0.6667, 0.4261], ["Ga", 0.3333, 1.0, 0.4261], ["Ga", 0.1667, 0.1667, 0.4261], ["Ga", 0.3333, 0.5, 0.4261], ["Ga", 0.5, 0.8333, 0.4261], ["Ga", 0.5, 0.3333, 0.4261], ["Ga", 0.6667, 0.6667, 0.4261], ["Ga", 0.8333, 1.0, 0.4261], ["Ga", 0.6667, 0.1667, 0.4261], ["Ga", 0.8333, 0.5, 0.4261], ["Ga", 0.0, 0.8333, 0.4261], ["Ga", 1.0, 0.3333, 0.4261], ["N", 0.0, 0.5, 0.4126], ["N", 0.1667, 0.8333, 0.4126], ["N", 0.0, 0.0, 0.4126], ["N", 0.1667, 0.3333, 0.4126], ["N", 0.3333, 0.6667, 0.4126], ["N", 0.3333, 0.1667, 0.4126], ["N", 0.5, 0.5, 0.4126], ["N", 0.6667, 0.8333, 0.4126], ["N", 0.5, 0.0, 0.4126], ["N", 0.6667, 0.3333, 0.4126], ["N", 0.8333, 0.6667, 0.4126], ["N", 0.8333, 0.1667, 0.4126], ["Ga", 0.0, 0.5, 0.3715], ["Ga", 0.1667, 0.8333, 0.3715], ["Ga", 0.0, 0.0, 0.3715], ["Ga", 0.1667, 0.3333, 0.3715], ["Ga", 0.3333, 0.6667, 0.3715], ["Ga", 0.3333, 0.1667, 0.3715], ["Ga", 0.5, 0.5, 0.3715], ["Ga", 0.6667, 0.8333, 0.3715], ["Ga", 0.5, 0.0, 0.3715], ["Ga", 0.6667, 0.3333, 0.3715], ["Ga", 0.8333, 0.6667, 0.3715], ["Ga", 0.8333, 0.1667, 0.3715], ["N", 0.1667, 0.6667, 0.358], ["N", 0.3333, 1.0, 0.358], ["N", 0.1667, 0.1667, 0.358], ["N", 0.3333, 0.5, 0.358], ["N", 0.5, 0.8333, 0.358], ["N", 0.5, 0.3333, 0.358], ["N", 0.6667, 0.6667, 0.358], ["N", 0.8333, 1.0, 0.358], ["N", 0.6667, 0.1667, 0.358], ["N", 0.8333, 0.5, 0.358], ["N", 0.0, 0.8333, 0.358], ["N", 1.0, 0.3333, 0.358], ["H", 0.3333, 1.0, 0.3366], ["H", 0.1667, 0.1667, 0.3366], ["H", 0.3333, 0.5, 0.3366], ["H", 0.5, 0.8333, 0.3366], ["H", 0.6667, 0.6667, 0.3366], ["H", 0.6667, 0.1667, 0.3366], ["H", 0.8333, 0.5, 0.3366], ["H", 0.0, 0.8333, 0.3366], ["H", 1.0, 0.3333, 0.3366], ["Ga", 0.9987, 0.5004, 0.0002], ["Ga", 0.1703, 0.8334, 1.0], ["Ga", 0.0056, 0.0006, 0.0008], ["Ga", 0.1657, 0.3431, 0.0028], ["Ga", 0.3446, 0.6696, 0.9986], ["Ga", 0.3415, 0.1736, 0.0001], ["Ga", 0.4918, 0.4957, 0.004], ["Ga", 0.6687, 0.8355, 0.0018], ["Ga", 0.4948, 0.0004, 0.9969], ["Ga", 0.6698, 0.3423, 0.9998], ["Ga", 0.8408, 0.6724, 0.9986], ["Ga", 0.8343, 0.1666, 0.0021], ["N", 0.1724, 0.6656, 0.0116], ["N", 0.3326, 0.0022, 0.0136], ["N", 0.1696, 0.1732, 0.0121], ["N", 0.3326, 0.5063, 0.0163], ["N", 0.5035, 0.838, 0.0131], ["N", 0.505, 0.336, 0.0156], ["N", 0.6679, 0.666, 0.012], ["N", 0.8367, 0.9997, 0.014], ["N", 0.6652, 0.169, 0.0111], ["N", 0.8362, 0.5062, 0.014], ["N", 0.0044, 0.8352, 0.014], ["N", 0.9948, 0.3341, 0.0155], ["Ga", 0.1679, 0.6663, 0.0538], ["Ga", 0.3334, 0.0002, 0.0542], ["Ga", 0.1677, 0.1675, 0.0542], ["Ga", 0.333, 0.5016, 0.0561], ["Ga", 0.4995, 0.834, 0.0543], ["Ga", 0.5008, 0.3329, 0.0556], ["Ga", 0.6679, 0.6666, 0.0543], ["Ga", 0.8341, 0.0001, 0.0551], ["Ga", 0.6652, 0.1667, 0.0536], ["Ga", 0.8335, 0.5009, 0.0546], ["Ga", 0.0007, 0.8331, 0.0547], ["Ga", 0.9991, 0.3339, 0.0556], ["N", 0.0, 0.5, 0.0681], ["N", 0.1667, 0.8333, 0.0681], ["N", 0.0, 0.0, 0.0681], ["N", 0.1667, 0.3333, 0.0681], ["N", 0.3333, 0.6667, 0.0681], ["N", 0.3333, 0.1667, 0.0681], ["N", 0.5, 0.5, 0.0681], ["N", 0.6667, 0.8333, 0.0681], ["N", 0.5, 0.0, 0.0681], ["N", 0.6667, 0.3333, 0.0681], ["N", 0.8333, 0.6667, 0.0681], ["N", 0.8333, 0.1667, 0.0681], ["Ga", 0.0, 0.5, 0.1092], ["Ga", 0.1667, 0.8333, 0.1092], ["Ga", 0.0, 0.0, 0.1092], ["Ga", 0.1667, 0.3333, 0.1092], ["Ga", 0.3333, 0.6667, 0.1092], ["Ga", 0.3333, 0.1667, 0.1092], ["Ga", 0.5, 0.5, 0.1092], ["Ga", 0.6667, 0.8333, 0.1092], ["Ga", 0.5, 0.0, 0.1092], ["Ga", 0.6667, 0.3333, 0.1092], ["Ga", 0.8333, 0.6667, 0.1092], ["Ga", 0.8333, 0.1667, 0.1092], ["N", 0.1667, 0.6667, 0.1227], ["N", 0.3333, 1.0, 0.1227], ["N", 0.1667, 0.1667, 0.1227], ["N", 0.3333, 0.5, 0.1227], ["N", 0.5, 0.8333, 0.1227], ["N", 0.5, 0.3333, 0.1227], ["N", 0.6667, 0.6667, 0.1227], ["N", 0.8333, 1.0, 0.1227], ["N", 0.6667, 0.1667, 0.1227], ["N", 0.8333, 0.5, 0.1227], ["N", 0.0, 0.8333, 0.1227], ["N", 1.0, 0.3333, 0.1227], ["Ga", 0.1667, 0.6667, 0.1638], ["Ga", 0.3333, 1.0, 0.1638], ["Ga", 0.1667, 0.1667, 0.1638], ["Ga", 0.3333, 0.5, 0.1638], ["Ga", 0.5, 0.8333, 0.1638], ["Ga", 0.5, 0.3333, 0.1638], ["Ga", 0.6667, 0.6667, 0.1638], ["Ga", 0.8333, 1.0, 0.1638], ["Ga", 0.6667, 0.1667, 0.1638], ["Ga", 0.8333, 0.5, 0.1638], ["Ga", 0.0, 0.8333, 0.1638], ["Ga", 1.0, 0.3333, 0.1638], ["N", 0.0, 0.5, 0.1773], ["N", 0.1667, 0.8333, 0.1773], ["N", 0.0, 0.0, 0.1773], ["N", 0.1667, 0.3333, 0.1773], ["N", 0.3333, 0.6667, 0.1773], ["N", 0.3333, 0.1667, 0.1773], ["N", 0.5, 0.5, 0.1773], ["N", 0.6667, 0.8333, 0.1773], ["N", 0.5, 0.0, 0.1773], ["N", 0.6667, 0.3333, 0.1773], ["N", 0.8333, 0.6667, 0.1773], ["N", 0.8333, 0.1667, 0.1773], ["Ga", 0.0, 0.5, 0.2184], ["Ga", 0.1667, 0.8333, 0.2184], ["Ga", 0.0, 0.0, 0.2184], ["Ga", 0.1667, 0.3333, 0.2184], ["Ga", 0.3333, 0.6667, 0.2184], ["Ga", 0.3333, 0.1667, 0.2184], ["Ga", 0.5, 0.5, 0.2184], ["Ga", 0.6667, 0.8333, 0.2184], ["Ga", 0.5, 0.0, 0.2184], ["Ga", 0.6667, 0.3333, 0.2184], ["Ga", 0.8333, 0.6667, 0.2184], ["Ga", 0.8333, 0.1667, 0.2184], ["N", 0.1667, 0.6667, 0.2319], ["N", 0.3333, 1.0, 0.2319], ["N", 0.1667, 0.1667, 0.2319], ["N", 0.3333, 0.5, 0.2319], ["N", 0.5, 0.8333, 0.2319], ["N", 0.5, 0.3333, 0.2319], ["N", 0.6667, 0.6667, 0.2319], ["N", 0.8333, 1.0, 0.2319], ["N", 0.6667, 0.1667, 0.2319], ["N", 0.8333, 0.5, 0.2319], ["N", 0.0, 0.8333, 0.2319], ["N", 1.0, 0.3333, 0.2319], ["H", 0.3333, 1.0, 0.2533], ["H", 0.1667, 0.1667, 0.2533], ["H", 0.3333, 0.5, 0.2533], ["H", 0.5, 0.8333, 0.2533], ["H", 0.6667, 0.6667, 0.2533], ["H", 0.6667, 0.1667, 0.2533], ["H", 0.8333, 0.5, 0.2533], ["H", 0.0, 0.8333, 0.2533], ["H", 1.0, 0.3333, 0.2533], ["Si", 0.3436, 0.5867, 0.8401], ["Si", 0.5261, 0.3546, 0.7896], ["Al", 0.3162, 0.9151, 0.9389], ["O", 0.2183, 0.428, 0.8378], ["Al", 0.5395, 0.6371, 0.7965], ["O", 0.4197, 0.3249, 0.6645], ["O", 0.4024, 0.396, 0.7146], ["O", 0.4122, 0.6684, 0.8123], ["O", 0.3731, 0.7848, 0.7133], ["O", 0.0038, 0.346, 0.9143], ["O", 0.2209, 0.0005, 0.9264], ["O", 0.8441, 0.0276, 0.673], ["O", 0.9534, 0.4672, 0.7533], ["Al", 0.856, 0.0064, 0.9481], ["Al", 0.3914, 0.816, 0.645], ["Al", 0.4732, 0.2995, 0.8822], ["Si", 0.7852, 0.5134, 0.8766], ["O", 0.9152, 0.8694, 0.8118], ["O", 0.4354, 0.078, 0.6745], ["O", 0.5939, 0.355, 0.8225], ["Si", 0.2139, 0.2806, 0.8464], ["O", 0.2151, 0.1448, 0.7354], ["Si", 0.2791, 0.8485, 0.7267], ["O", 0.3241, 0.822, 0.9098], ["Si", 0.571, 0.7123, 0.9434], ["O", 0.6004, 0.5851, 0.94], ["O", 0.6294, 0.1465, 0.8379], ["O", 0.774, 0.0907, 0.6249], ["Al", 0.7791, 0.3751, 0.7688], ["O", 0.2985, 0.4941, 0.9115], ["O", 0.3917, 0.1957, 0.9631], ["O", 0.1492, 0.4228, 0.9685], ["O", 0.5086, 0.1684, 0.8833], ["O", 0.811, 0.3412, 0.8029], ["Al", 0.8332, 0.5217, 0.9449], ["Al", 0.0915, 0.9956, 0.82], ["Si", 0.8286, 0.9963, 0.6399], ["O", 0.8884, 0.2201, 0.7208], ["O", 0.6578, 0.638, 0.823], ["O", 0.793, 0.6197, 0.6269], ["O", 0.616, 0.0016, 0.8832], ["O", 0.43, 0.3141, 0.9164], ["Al", 0.983, 0.3383, 0.9492], ["O", 0.6905, 0.8503, 0.9614], ["O", 0.6302, 0.5639, 0.6794], ["O", 0.9817, 0.81, 0.9079], ["O", 0.5855, 0.2473, 0.6275], ["O", 0.671, 0.4024, 0.9621], ["Al", 0.2542, 0.2322, 0.6516], ["O", 0.0252, 0.529, 0.6292], ["O", 0.1775, 0.8549, 0.7035], ["O", 0.6188, 0.7388, 0.7692], ["O", 0.4564, 0.4488, 0.8007], ["Al", 0.254, 0.6238, 0.6914], ["Si", 0.08, 0.674, 0.6459], ["O", 0.2283, 0.3475, 0.6289], ["O", 0.3496, 0.6673, 0.6237], ["O", 0.8207, 0.5082, 0.9088], ["O", 0.4611, 0.5735, 0.8599], ["O", 0.5263, 0.842, 0.6654], ["O", 0.3731, 0.0146, 0.7367], ["O", 0.6599, 0.4361, 0.7703], ["O", 0.1355, 0.2302, 0.8758], ["O", 0.9764, 0.6689, 0.6702], ["Si", 0.2401, 0.2812, 0.7184], ["O", 0.3186, 0.6741, 0.8669], ["O", 0.4372, 0.9746, 0.6264], ["O", 0.9328, 0.4559, 0.9624], ["O", 0.7503, 0.8539, 0.8623], ["O", 0.1411, 0.9683, 0.7846], ["Si", 0.2866, 0.8022, 0.8771], ["Si", 0.0123, 0.6382, 0.7511], ["Si", 0.7247, 0.8582, 0.7481], ["O", 0.134, 0.8088, 0.6259], ["O", 0.0809, 0.9328, 0.8549], ["Al", 0.5117, 0.1386, 0.7079], ["O", 0.5623, 0.7612, 0.911], ["Si", 0.7168, 0.3101, 0.8295], ["O", 0.1585, 0.3498, 0.7323], ["O", 0.9407, 0.6708, 0.7248], ["O", 0.8443, 0.0049, 0.9136], ["O", 0.9878, 0.9711, 0.9615], ["Al", 0.9865, 0.0412, 0.6894], ["O", 0.5799, 0.3164, 0.7053], ["O", 0.9876, 0.0364, 0.6287], ["O", 0.3821, 0.9323, 0.8569], ["O", 0.1619, 0.8204, 0.9613], ["O", 0.8792, 0.1651, 0.964], ["O", 0.2294, 0.7193, 0.6633], ["O", 0.4114, 0.2011, 0.7817], ["Al", 0.673, 0.6399, 0.6458], ["O", 0.8683, 0.6757, 0.8622], ["O", 0.8797, 0.8803, 0.7516], ["Al", 0.5587, 0.8738, 0.6998], ["Si", 0.5388, 0.0632, 0.8654], ["O", 0.4166, 0.6545, 0.9599], ["Al", 0.2966, 0.4582, 0.9481], ["O", 0.8881, 0.6873, 0.9602], ["Al", 0.3519, 0.5245, 0.6414], ["O", 0.1516, 0.1708, 0.8219], ["Al", 0.2798, 0.0813, 0.7607], ["O", 0.9652, 0.8813, 0.6924], ["Al", 0.5367, 0.4751, 0.8393], ["Al", 0.2813, 0.1724, 0.9342], ["O", 0.1218, 0.7347, 0.8725], ["Al", 0.1346, 0.3175, 0.9047], ["O", 0.6636, 0.8249, 0.7168], ["Al", 0.422, 0.631, 0.8915], ["O", 0.4019, 0.4198, 0.97], ["O", 0.3235, 0.534, 0.676], ["O", 0.1829, 0.745, 0.7517], ["O", 0.6138, 0.0507, 0.7109], ["O", 0.1551, 0.1936, 0.6858], ["Al", 0.8005, 0.7753, 0.8389], ["O", 0.0982, 0.5388, 0.7079], ["O", 0.8049, 0.4078, 0.8564], ["Si", 0.7392, 0.1266, 0.7355], ["O", 0.1852, 0.2591, 0.9355], ["Si", 0.0229, 0.8041, 0.8761], ["Si", 0.4506, 0.1208, 0.6421], ["Si", 0.519, 0.4092, 0.6909], ["Al", 0.9572, 0.8351, 0.7774], ["Al", 0.7146, 0.9258, 0.8897], ["O", 0.5107, 0.5506, 0.6268], ["O", 0.3073, 0.1273, 0.6296], ["O", 0.6195, 0.4674, 0.8731], ["Al", 0.5199, 0.3955, 0.9482], ["O", 0.4588, 0.9631, 0.9604], ["O", 0.3772, 0.3152, 0.8538], ["O", 0.6862, 0.2203, 0.7506], ["O", 0.722, 0.8282, 0.6302], ["Si", 0.0099, 0.7668, 0.6973], ["Al", 0.0375, 0.8552, 0.9423], ["O", 0.7339, 0.008, 0.756], ["O", 0.9508, 0.6751, 0.7784], ["Al", 0.0263, 0.3888, 0.7271]]}, "definitions": "The barrier for holes is the channel's valence edge less the insulator's, and that for electrons is the insulator's conduction edge less the channel's. By our own rule, the glass's valence edge passes over one filled level for every 20 anions, which in oxides usually puts it 0.2 to 0.7 eV under the highest, and with nitrogen can put it further. Its conduction edge passes over up to as many empty levels that are spread over fewer than ten atoms.", "run_times": ["r²SCAN and HSE06 on the channel's crystal (4 atoms): 11 s on 16 vCPUs (Intel Xeon).", "melt, quench and vibrations of the glass with PET-MAD, 6 runs (116 atoms): 2,317 to 2,415 s each on 4 vCPUs (AMD EPYC).", "r²SCAN relaxation of the glass in the DFT code, 6 runs (116 atoms): 118 to 211 s each on 16 vCPUs (AMD EPYC, Intel Xeon).", "levels of the glass in the DFT code, once with HSE06 and twice with dielectric-dependent PBE0, 6 runs (116 atoms): 167 to 314 s each on 16 vCPUs (AMD EPYC, Intel Xeon).", "melt and quench of the insulator on the channel with PET-MAD, 10 runs (304 atoms): 1,662 to 3,035 s each on 16 vCPUs (AMD EPYC).", "r²SCAN relaxation of the stack in the DFT code, 10 runs (394 atoms): 287 to 1,329 s each on 16 vCPUs (AMD EPYC, Intel Xeon)."]}